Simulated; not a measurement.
{"formula": "Mg2Pd5Ag", "space_group": "I4/mmm", "property": "Bader charges", "method": {"name": "r²SCAN, with Bader's analysis of the density", "program": "our DFT code", "known_error": "In our tests on over 100 crystals, our DFT code's and VASP's mean charges of an element differed by 0.01 e in the median, and by about 0.3 e at most, in perchlorates, where our DFT code's match a calculation with all the electrons."}, "notes": ["Sites are numbered by element in the order of the structure's list, and are given only where an element's atoms differ by 0.05 e or more.", "A Bader charge is not an oxidation state: in a salt it's usually smaller, and in an alloy it also counts how the atoms share the space.", "Our own script averages the atoms' charges, and gives any maximum of the density on a bond between two like atoms of a non-metal or metalloid to those atoms.", "Electrons between the atoms, as in an electride, count as an atom's unless the density has a maximum there."], "structure": {"cell": {"a": 5.69, "c": 7.659}, "sites": [["Mg", "4c", 0, 0.5, 0], ["Pd", "2a", 0, 0, 0], ["Pd", "8f", 0.25, 0.25, 0.25], ["Ag", "2b", 0, 0, 0.5]], "relaxed_in": "r²SCAN", "starting_structure": "a calculated one from the Alexandria database"}, "values": {"mean_charges_e": {"Mg": 1.62, "Pd": -0.6, "Ag": -0.24}, "charges_of_unlike_sites_e": {"Pd1": -0.52, "Pd2": -0.62}, "mean_basin_volumes_Å3": {"Mg": 5.5, "Pd": 19.1, "Ag": 17.6}}, "ground_state": {"method": "r²SCAN", "program": "our DFT code", "energy_above_hull_meV_per_atom": 19, "magnetic_order": "none"}, "run_times": {"this_property": ["Our DFT code, r²SCAN single point with Bader charges (8 atoms, 9×9×9 k-mesh): 15 s on 4 vCPUs (AMD EPYC)."]}}